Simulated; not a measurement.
{"formula": "LiGdO2", "space_group": "Pnma", "property": "electric field gradients and quadrupole couplings", "method": {"name": "r²SCAN", "program": "dft", "known_error": "In our tests on 74 crystals, none a known magnet or with a U, 83 quadrupole couplings lay typically 10% from the measured ones, but small ones can be far off, and in four salts with nearly degenerate d orbitals Fe's Mössbauer splittings were mostly 1.6 to 3 times too large."}, "notes": ["The gradients are for atoms at rest. Vzz is the tensor's principal value of largest size. A coupling is the size of eQVzz/h, for the isotope's tabulated quadrupole moment Q (Stone, IAEA, INDC(NDS)-0833, 2021). A site's number counts its element's sites in the structure's order.", "Spin–orbit coupling is left out, which can move the gradients at and beside Gd. In our tests it moved some heavy elements' by next to nothing, and Bi's in Bi₂Se₃ by over half.", "The gradient at Gd is less sure than the known error says: in our tests on three metals, Gd's was 0.4 to 1.6 times the measured one.", "The gradients are those of the magnetic state, whose order, uneven filling of the orbitals or slight distortion can give a site a gradient or an asymmetry that the structure's symmetry forbids. Where it makes a site's atoms differ, the largest is given. An NQR line leaves out the hyperfine field of that order, which would split it.", "The remaining notes are on the crystal's structure and ground state.", "The gap in r²SCAN is typically 20 to 30% too narrow, by our tests.", "r²SCAN can choose the wrong magnetic order, or give one to a crystal that really has none."], "structure": {"cell": {"a": 11.358, "b": 3.429, "c": 5.306}, "sites": [["Li", "4c", 0.0646, 0.25, 0.096], ["Gd", "4c", 0.3595, 0.25, 0.045], ["O", "4c", 0.0269, 0.25, 0.7448], ["O", "4c", 0.2019, 0.25, 0.2994]], "relaxed_in": "r²SCAN", "starting_structure": "a calculated one from the Materials Project"}, "values": {"sites": {"Li": {"Vzz_1e21_V_per_m2": -0.26, "asymmetry": 0.08, "Vzz_axis": "at 22° to its shortest bond (to O)", "isotope": "7Li", "quadrupole_coupling_size_MHz": 0.255, "highest_NQR_line_MHz": 0.128}, "Gd": {"Vzz_1e21_V_per_m2": 7.54, "asymmetry": 0.7, "isotope": "155Gd", "quadrupole_coupling_size_MHz": 231, "highest_NQR_line_MHz": 125}, "O1": {"Vzz_1e21_V_per_m2": 0.75, "asymmetry": 0.12, "isotope": "17O", "quadrupole_coupling_size_MHz": 0.463, "highest_NQR_line_MHz": 0.139}, "O2": {"Vzz_1e21_V_per_m2": 0.57, "asymmetry": 0.65, "isotope": "17O", "quadrupole_coupling_size_MHz": 0.35, "highest_NQR_line_MHz": 0.098}}}, "ground_state": {"method": "r²SCAN", "program": "dft", "energy_above_hull_meV_per_atom": 0, "magnetic_order": "antiferromagnetic"}, "notes_on_the_results": {"notes": ["Among the atoms of Li, Vzz lies along 2 different directions."]}, "run_times": {"this_property": ["r²SCAN single point with electric field gradients (16 atoms, 216 k-points, spin-polarised): 31 s on 16 vCPUs (AMD EPYC)."]}}